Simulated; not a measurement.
{"formula": "SrNi4Sb2", "space_group": "R-3m", "property": "optical response and colour of a metal", "method": {"name": "r²SCAN", "program": "dft", "known_error": "In our tests on 21 metals, its reflectance near 633 nm missed the measured one by 4 percentage points in the median, but by 19 to 28 in copper, TiN and AuAl₂, and in an earlier test by 38 in VN."}, "notes": ["The spectrum is that of independent particles, without local fields or spin–orbit coupling. The free electrons' damping isn't calculated, but taken as 0.1 eV. The transitions between bands are smeared by 0.1 eV, and their lifetimes, which would smooth peaks and dips, are left out.", "A reflectance is a flat surface's at normal incidence, and the colour is that of its mirror reflection in daylight. They and ε are means over polarisations. The film is free-standing and has that mean ε, and the sunlight is AM1.5G. The sphere is far smaller than the wavelength, and a value for a range is a mean over photon energy.", "The lowest plasmon is taken as the first energy at which ε₁ rises through zero with an ε₂ under 2, or under 5 if that zero is sharp. The strongest peak of energy loss can lie far higher. Over 8 eV ε₁ often grazes zero, so the plasmon can be many eV wide, and another zero could have counted. Its energy hasn't been tested against measurement."], "structure": {"cell": {"a": 4.151, "c": 25.258}, "sites": [["Sr", "3a", 0, 0, 0], ["Ni", "6c", 0, 0, 0.1447], ["Ni", "6c", 0, 0, 0.4522], ["Sb", "6c", 0, 0, 0.244]], "relaxed_in": "r²SCAN", "starting_structure": "a guess, made by putting other elements into a known structure and scaling its cell"}, "values": {"unscreened_plasma_energy_of_free_electrons_eV": 3.6, "least_unscreened_plasma_energy_over_polarisations_eV": 1.26, "polarisation_of_plasmon_and_onset": "across c", "lowest_plasmon_eV": 14.07, "interband_onset_eV": null, "reflectance_percent": {"450 nm": 39, "550 nm": 45, "633 nm": 53, "650 nm": 54}, "permittivity_at_633_nm": {"ε1": -3.3, "ε2": 12}, "interband_ε2": {"0.5 eV": 41, "0.75 eV": 34, "1 eV": 35, "1.25 eV": 22, "1.5 eV": 19, "2 eV": 11, "3 eV": 6.7, "5 eV": 8.0}, "plasmonic_quality_−ε1/ε2_at_633_nm": 0.28, "colour_CIELAB": {"L*": 74, "a*": 4, "b*": 8, "C*": 9}, "sunlight_absorbed_by_an_opaque_piece_percent": 46, "daylight_through_a_10_nm_film_percent": 41, "width_of_hyperbolic_range_eV": 0.04, "absorption_of_a_small_sphere_in_water_um2_per_um3": {"400 to 700 nm": 26, "700 to 1350 nm": 6.2}, "mean_interband_ε2_from_800_to_2500_nm": 30}, "ground_state": {"method": "r²SCAN", "program": "dft", "energy_above_hull_meV_per_atom": 34, "magnetic_order": "none"}, "notes_on_the_results": {"notes": ["The free electrons' plasma energy is 3.60 eV (4.3 across c and 1.3 along c). The plasmon is given for light polarised across c, where the crystal conducts best. That polarisation's ε₁ first rises through zero at 3.05 eV, but with an ε₂ of 6.1 that is too damped to count as a plasmon. The lowest zero that is sharp, or has little loss, is the plasmon at 14.07 eV.", "Up to 8 eV, the mean ε₂ of the transitions between bands has local peaks of 41 at 0.5 eV, 8.4 at 4.9 eV and 7.2 at 7.5 eV. For light polarised across c, the ε₂ of the transitions between bands is already over 1 at 0.3 eV, the lowest energy that is looked at, so no onset is given. A clear window, in which it stays under 1 just above the plasmon, is looked for only where the plasmon lies under 5 eV.", "At 633 nm, by axis, ε is −5.3 + 11i across c and 0.62 + 15i along c. Depending on the polarisation, it reflects 56% across c and 48% along c, a contrast of 8 points.", "Between 0.5 and 5 eV, a small sphere of it in water absorbs with its most prominent peak at 3.36 eV, where its cross-section for each volume is 37 μm² per μm³ and ε is 0.81 + 5.7i for the polarisation that absorbs most. By 5 eV that cross-section has risen further, to 48. The sphere's plasmon needs ε₁ near −3.5 and a small ε₂.", "From 0.3 eV, the lowest energy that is looked at, to 2.05 eV, ε₁ is negative for one polarisation and positive for another, and that is the widest of several such stretches. But to count as hyperbolic it has to be larger in size than ε₂ in both, and no such range is 0.05 eV wide. Within that stretch it comes nearest at 0.30 eV, where ε is −130 + 115i across c and 27 + 11i along c."]}, "run_times": {"this_property": ["r²SCAN single point with independent-particle optics (7 atoms, 578 k-points, 289-point k-mesh for the optics, 121 bands, k·p interpolation between the k-points): 82 s on 4 vCPUs (Intel Xeon)."]}}